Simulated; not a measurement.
{"formula": "Na7Co2O6", "space_group": "C2/c", "property": "relaxed structure and ground state", "method": {"name": "r²SCAN", "program": "dft", "in_general": "The crystal is relaxed with density functional theory in a plane-wave PAW code, using r²SCAN, a meta-GGA functional, with spin. DFT starts from a learned potential's guess (PET-MAD or PET-OMat) where that lies near the starting structure, and from the starting structure too where the guess goes far. A few collinear magnetic orders are tried wherever a moment survives, and the relaxation keeps the starting symmetry unless such an order lowers it. All this is at 0 K, for perfectly ordered crystals, without zero-point energy, spin–orbit coupling, a Hubbard U or long-range dispersion forces.", "caveats": ["In our tests r²SCAN made most magnetic metals' net moments too large, a few by over half. A weak moment can be several times too large, and even a large one may not be real.", "The ground state's runs didn't search the filling of the open d or f shell, so a state of lower energy, perhaps with a gap, may have been missed."]}, "notes": ["In our tests r²SCAN made most magnetic metals' net moments too large, a few by over half. A weak moment can be several times too large, and even a large one may not be real."], "structure": {"cell": {"a": 14.561, "b": 5.709, "c": 10.491, "beta": 105.27}, "sites": [["Na", "4e", 0, 0.0727, 0.25], ["Na", "8f", 0.0598, 0.362, 0.6508], ["Na", "8f", 0.1678, 0.4071, 0.4053], ["Na", "8f", 0.2251, 0.0343, 0.8069], ["Co", "8f", 0.1249, 0.1143, 0.0388], ["O", "8f", 0.0955, 0.2301, 0.8749], ["O", "8f", 0.1209, 0.2712, 0.1883], ["O", "8f", 0.1751, 0.1739, 0.5838]], "relaxed_in": "r²SCAN", "starting_structure": "a measured one from the Crystallography Open Database", "before_relaxation": {"space_group": "C2/c", "cell": {"a": 14.603, "b": 5.813, "c": 10.586, "beta": 104.97}, "sites": [["Na", "4e", 0, 0.0718, 0.25], ["Na", "8f", 0.0603, 0.3633, 0.6507], ["Na", "8f", 0.167, 0.4054, 0.4053], ["Na", "8f", 0.2239, 0.0334, 0.806], ["Co", "8f", 0.1238, 0.1159, 0.039], ["O", "8f", 0.0958, 0.2322, 0.8764], ["O", "8f", 0.1205, 0.2742, 0.1872], ["O", "8f", 0.1733, 0.1696, 0.5803]]}}, "values": {"volume_Å3_per_atom": 14.02, "density_g_per_cm3": 2.96, "formation_energy_eV_per_atom": -1.443, "cohesive_energy_eV_per_atom": 3.71, "band_gap_eV": 0.0, "magnetic_order": "antiferromagnetic", "net_spin_moment_μB_per_formula_unit": 0.0, "largest_atomic_spin_moment_μB": 2.48}, "measured": ["Measured at an unlisted temperature: a = 14.603 Å, b = 5.813 Å, c = 10.586 Å and β = 104.97° (Sofin et al., Solid State Sciences 6, 1163, 2004; COD 1534980). The relaxed volume is 3.1% smaller. In the measured cell, the relaxed fractional coordinates put every atom within 0.05 Å of its measured place."], "notes_on_the_results": {"notes": ["Relaxed Na₇Co₂O₆: space group C2/c, 30 atoms in the primitive cell, 14.02 Å³ per atom, 2.96 g/cm³", "Neighbours: Na1 has 4 O (2 at 2.32 and 2 at 2.38 Å) [NaO₄, with angles of 87, 98, 122 and 125°]. Na2 and Na3 have 4 O at 2.26 to 2.39 Å [NaO₄, with angles of 88 to 130°]. Na4 has 5 O at 2.40 to 2.60 Å [distorted NaO₅ square pyramid]. Co has 3 O (1 at 1.79, 1 at 1.81 and 1 at 1.82 Å) [CoO₃ trigonal plane]. O1, O2 and O3 have 1 Co at 1.79 to 1.82 Å and 5 Na at 2.26 to 2.60 Å. The shortest Na–Na distance is 2.91 Å, Na–Co 2.93 Å and Co–Co 3.75 Å.", "Formation energy: −1.443 eV per atom, from bcc Na (space group Im-3m), ferromagnetic fcc Co (space group Fm-3m, lower in r²SCAN than its usual form) and O₂ molecules.", "Magnetism: antiferromagnetic, with no net moment. Spins are opposed in all of the Co–Co pairs at 3.75 Å and in all at 4.23 Å. The spins form alternating (010) layers, 1.3 to 1.5 Å apart. The moments within atomic spheres, whose radii are about 0.4 of each atom's shortest bond and so grow with it, are Co ±2.48, O1 ±0.25, O2 ±0.25, O3 ±0.26 μB.", "This is the lowest state found from 12 collinear starts. On the structure relaxed from parallel spins, rougher runs with fewer k-points give the states these energies in meV per Co, by the share of Co–Co pairs that are opposed: this order (all at 3.75 Å, all at 4.23 Å and all at 5.41 Å), −11.9; all at 3.75 Å, none at 4.23 Å and none at 5.41 Å, −7.6; all at 3.75 Å, half at 4.23 Å and all at 5.41 Å, −4.9; none at 3.75 Å, all at 4.23 Å and all at 5.41 Å, −2.6; parallel, 0. With the full k-points, and relaxed only where that promised a gain, this state lies 11.9 meV per Co below parallel spins. Relaxing this order promised next to no gain, so its structure is the one to which the parallel start relaxed. The list leaves out further states, from −1.8 up.", "Band gap (r²SCAN): none, or under 0.05 eV. Its Fermi level lies less than 0.1 eV above a gap of about 1.1 eV, with 2 electrons between them for every 30 atoms, and less than 0.1 eV below a gap of about 0.9 eV, with 2 holes between them for every 30 atoms. The density of states at the Fermi level, averaged over about 0.1 eV, is 0.64 per eV per atom."]}, "run_times": {"this_calculation": ["The learned potential PET-OMat, first guess at the structure, which DFT may not use (30 atoms): 11 s on 4 vCPUs (AMD EPYC).", "r²SCAN single point, 15 runs: from 7 s (30 atoms, 100 k-points, light settings) to 2.3 min (30 atoms, 100 k-points, spin-polarised, light settings) on 16 vCPUs, summing to 9.2 min.", "r²SCAN relaxation (30 atoms, 108 k-points, spin-polarised, 5 steps): 38 s on 16 vCPUs (AMD EPYC).", "r²SCAN single point with band energies (30 atoms, 240 k-points, bands at 166 k-points, spin-polarised): 1.9 min on 16 vCPUs (AMD EPYC).", "Together these used 3.1 vCPU-hours."]}}